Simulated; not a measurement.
{"property": "adsorption energy", "adsorbate": "InMe3", "adsorbate_name": "trimethylindium", "adsorbate_formula": "C3H9In", "surface": "bare anatase TiO₂(101)", "series": ["Adsorption of the compounds MMe3 on bare anatase TiO₂(101), changing the central atom M", "Adsorption of InMe3 on bare oxides, changing the oxide", "Adsorption of InMe3 on bare TiO₂ and SrTiO₃, changing the form and face"], "definition": "The energy of the slab with one adsorbate, less those of the relaxed clean slab and the free adsorbate, so that a negative one means binding. It has no zero-point, thermal or spin–orbit term.", "method": "Plane-wave PAW DFT, with a dipole correction and Gaussian smearing of 0.01 eV, extrapolated to none. r²SCAN+rVV10 relaxed the slabs at a cutoff of 570 eV with the Γ point. rev-vdW-DF2, RPBE-D3, HSE06-D3 and ωB97M-V are self-consistent single points on those structures, at 510 eV (570 for ωB97M-V). D3 is the dftd3 library's, with zero damping for RPBE and Becke–Johnson damping for HSE06. The free adsorbate is in a box, at Γ, relaxed from a conformer that the learned potential OrbMol chose. The DFT code's cutoffs are the middle of a smooth edge, and its single points have its search for lower electronic states. The slab's runs have no spin, and that with the adsorbate was tested for a magnetic state. Another of this case's structures may have a partly filled band, so this one and the clean slab also had single points with a Γ-centred 3×3 mesh. Those move its energy in r²SCAN+rVV10 only by 0.01 eV (1% of the first value), and the first mesh's values are kept. The lowest few structures were ranked again on the denser mesh, which gives the other relaxed structures' energies.", "slab": "The slab was cut from the bulk crystal, with 4 corrugated layers, of which the lowest is held. Its back is bare and relaxed. Its cell has 96 O and 48 Ti, and one adsorbate on one side, which is 0.86 per nm².", "search": "The learned potential PET-MAD with D3 and another learned potential proposed poses from 240 starts and 48 further moves. DFT took a few steps in 10 trials, and went on to relax 4. The search was for the whole molecule, and didn't look for its reactions, whose products may lie much lower. Starts were put in contact, so a barrier may lie between the gas and a structure here.", "known_errors": "Against 25 measured energies of small molecules on bare MgO, TiO₂ and ZnO, r²SCAN+rVV10 passed our check. It missed them by 0.12 eV on average (20% of their mean), always binding too strongly, and changes between like cases by 0.08 eV (23%). The other methods' errors in the energies were 9% in rev-vdW-DF2, 17% in RPBE-D3, 24% in HSE06-D3 and 19% in ωB97M-V. None of those adsorbates had In, so this case counts as unchecked. In 76 adsorptions of molecules on silicon and, less often, its oxide and nitride, mostly weak ones, the mean differences from our values corrected to CCSD(T) were 8% (0.05 eV) for r²SCAN+rVV10, 10% for rev-vdW-DF2, 12% for ωB97M-V, 15% for RPBE-D3 and 17% for HSE06-D3. In 70 random cases, two searches that were at least as thorough as this one differed by over 0.05 eV in five (by up to 1.2 eV, or about 50%), and in a sixth only one of them found a minimum with the molecule whole. So a lower structure is missed in a few per cent or more. In 25 cases, 1.3 to 2 times the area moved the energy by 0.02 eV on average (1%), and 0.19 at most. In 27 cases on nine crystalline faces, a slab half as thick again moved it by 0.01 eV on average (1%) and 0.08 at most, but on rutile TiO₂(110) the thickness moved it by up to 0.3 eV (12%).", "adsorption_energy_eV": {"r²SCAN+rVV10": -1.2, "rev-vdW-DF2": -0.89, "RPBE-D3": -1.02, "HSE06-D3": -1.28, "ωB97M-V": -1.18}, "agreement": "The 5 functionals agree on the sign. They span 0.39 eV, or 32% of r²SCAN+rVV10's value.", "log10_of_the_desorption_rate_per_s": {"about": "Only an estimate, which takes the binding energy for the barrier. Its prefactor of 1e16 per second is assumed, and could be off by two or three powers of ten. Each 0.1 eV of error in the energy is about another, and r²SCAN+rVV10 mostly binds too strongly, so the true rate is probably higher, and may lie outside the range. A reaction may come first.", "150 °C": {"r²SCAN+rVV10": 2, "range_over_the_functionals": [1, 5]}, "300 °C": {"r²SCAN+rVV10": 5, "range_over_the_functionals": [5, 8]}}, "in_r²SCAN+rVV10": {"geometry": {"about": "A bond here is a distance within 0.4 Å of the sum of two covalent radii, or 0.3 Å with H.", "binding": "Its In is bonded to 1 O of the surface.", "bonds_to_the_surface": {"adsorbate In (which had bonds to 3 C) to surface O (which had bonds to 2 Ti)": {"ang": [2.35], "bond_index_ICOBI": [0.29]}}, "height_of_its_lowest_C_over_the_outermost_O_ang": 1.85, "its_most_changed_bonds_free_and_adsorbed_ang": {"In–C": [[2.169, 2.191], [2.169, 2.191], [2.169, 2.163]]}, "angles_free_and_adsorbed_deg": {"at its bonded In": [[119.3, 120.0, 120.7], [107.6, 125.1, 125.7]]}, "largest_move_in_the_slab_but_for_H_ang": {"Ti": 0.12}, "shortest_distance_to_its_periodic_images_ang": 5.59}, "parts_of_the_energy_eV": {"straining_the_slab": 0.19, "straining_the_adsorbate": 0.17, "between_its_periodic_images_without_the_slab": 0.0, "joining_the_two_in_those_shapes": -1.56}, "rVV10's_term_within_the_whole_eV": -0.44, "bader_charges_e": {"net_on_the_adsorbate's_atoms": 0.04, "at_its_closest_bonds_before_and_after": {"adsorbate In (which had bonds to 3 C)": [1.23, 1.33], "surface O (which had bonds to 2 Ti)": [-1.04, -1.15]}}, "dipole_of_the_free_adsorbate_debye": 0.01, "shift_of_the_vacuum_level_on_adsorption_eV": -0.06, "other_relaxed_structures": [{"binding": "1 of its C is bonded to 1 Ti of the surface; its In is bonded to 1 O of the surface.", "closest_bonds": ["adsorbate C (which had bonds to 3 H and 1 In) to surface Ti (which had bonds to 5 O), 2.40 Å", "adsorbate In (which had bonds to 3 C) to surface O (which had bonds to 2 Ti), 2.20 Å"], "energy_from_the_same_zero_eV": -1.03}, {"binding": "Its In is near enough to the surface's Ti for a long or partial bond.", "closest_bonds": ["adsorbate In (which had bonds to 3 C) to surface Ti (which had bonds to 5 O), 3.31 Å"], "energy_from_the_same_zero_eV": -1.01}, {"binding": "It is split into C2H6In (bonded to the surface's O) and CH3 (bonded to the surface's O). Within the adsorbate 1 In–C bond opened. Within the slab 1 Ti–O bond opened.", "energy_from_the_same_zero_eV": -0.83}], "structure": {"about": "In Å, from the slab's nearest atom, with z along the outward normal.", "cell_ang": [[11.325, 0.0, 0.0], [0.0, 10.247, 0.0], [0.0, 0.0, 34.0]], "adsorbate": ["In 0.00 0.92 2.16", "C -0.02 -1.05 3.06", "H -0.03 -1.00 4.15", "H 0.86 -1.60 2.75", "H -0.91 -1.59 2.73", "C -1.76 2.19 1.86", "H -2.45 2.28 2.71", "H -2.34 1.73 1.05", "H -1.41 3.20 1.63", "C 1.77 2.18 1.87", "H 2.44 2.27 2.72", "H 2.35 1.72 1.07", "H 1.43 3.19 1.63"], "nearest_atoms_of_the_slab": ["O 0.00 0.00 0.00", "Ti -1.90 3.47 -0.77", "Ti 1.91 3.47 -0.77", "O 3.77 -0.03 -0.01", "O -3.76 -0.03 -0.01", "O -1.88 5.11 0.05", "O 1.88 5.11 0.05", "O -1.89 1.54 -1.45", "O -3.79 2.97 -0.66", "O 1.89 1.54 -1.45", "O 3.79 2.97 -0.66", "O 0.00 2.97 -0.66", "Ti -3.78 1.14 -1.44", "Ti 3.78 1.14 -1.44", "Ti 0.00 1.18 -1.48", "O -1.88 -2.13 -0.63", "O 1.89 -2.13 -0.63", "Ti 0.00 -1.64 -0.87"]}}, "orbital_levels_from_the_vacuum_eV": {"about": "A thin slab's edges differ from a thick crystal's, and may be those of either face. An empty level within 1.2 eV of the vacuum is left out.", "r²SCAN+rVV10": {"clean_slab_over_the_whole_zone": {"highest_filled": -7.73, "lowest_empty": -4.96}, "free_adsorbate": {"highest_filled": -6.04, "lowest_empty": -1.29}, "clean_slab_on_the_mesh": {"highest_filled": -7.85, "lowest_empty": -4.96}, "with_the_adsorbate_on_the_mesh": {"highest_filled": -6.04, "lowest_empty": -4.9, "shares_of_those_on_the_adsorbate": [0.95, 0.0]}}, "HSE06": {"clean_slab_over_the_whole_zone": {"highest_filled": -8.46, "lowest_empty": -4.55}, "free_adsorbate": {"highest_filled": -6.61, "lowest_empty": -1.21}, "clean_slab_on_the_mesh": {"highest_filled": -8.58, "lowest_empty": -4.55}, "with_the_adsorbate_on_the_mesh": {"highest_filled": -6.56, "lowest_empty": -4.52, "shares_of_those_on_the_adsorbate": [0.96, 0.0]}}}, "runs_below": "They are those on the slab with its adsorbate, and any that ran out of memory. The references' had like inputs, and are left out with their warnings. The first steps were stopped after six on purpose, which the DFT code can call a failure.", "run_times": ["relaxations with a learned potential, and not DFT (157 atoms): 47 s on one shared H100.", "search for poses with the learned potential PET-MAD-S 1.6.0 and D3 (157 atoms): 2,032 s on 16 vCPUs (AMD EPYC).", "r²SCAN+rVV10 first steps from several poses in the DFT code, 3 runs (157 atoms): 255 to 659 s each on 8 vCPUs (AMD EPYC).", "r²SCAN+rVV10 relaxation, 4 runs (157 atoms): 123 to 446 s each on 8 vCPUs (AMD EPYC, Intel Xeon).", "r²SCAN+rVV10 single point, 3 runs (157 atoms): 432 to 580 s each on 8 vCPUs (AMD EPYC).", "run in the DFT code that needed more memory: 344 s on 8 vCPUs (AMD EPYC).", "r²SCAN+rVV10 single point, 5 runs (157 atoms): 335 to 869 s each on 16 vCPUs (AMD EPYC, AMD EPYC 9755).", "rev-vdW-DF2 and RPBE single points (157 atoms): 86 s on 8 vCPUs (AMD EPYC).", "HSE06 single point (157 atoms): 22 s on one H200.", "ωB97M-V single point (157 atoms): 35 s on one H200."]}